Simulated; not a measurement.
{"formula": "LaZnInTe3", "space_group": "Cmcm", "property": "refractive index and optical absorption", "method": {"name": "r²SCAN+rVV10 by independent particles, moved to HSE06's gap, without excitons, local fields, phonons or spin–orbit coupling", "program": "dft", "known_error": "In our tests on 54 crystals with direct gaps over 1.2 eV, it missed the refractive index measured below the gap by 3% on average, while Abbe numbers were about a quarter too high, and absorption near the edge was often only half the measured."}, "notes": ["If p, d or f levels of Te form a band edge, spin–orbit coupling mixes them, which can brighten a weak or forbidden transition, though not one that parity forbids, and can shrink the spread between polarisations. r²SCAN+rVV10 misplaces the f levels of La, so the transitions from or to them are unreliable.", "The onsets share the error of HSE06's gap. In our tests on 150 semiconductors to which it gave 1 to 4 eV, HSE06 missed the measured gap by 0.3 eV on average, and was up to about 1 eV too narrow in ionic ones.", "Coordinates of k are in the reciprocal axes of the conventional cell.", "The remaining notes are on the crystal's structure and ground state.", "The gap in r²SCAN+rVV10 is typically 20 to 30% too narrow, by our tests."], "caution": "Some of these results are doubtful; see the notes after them.", "structure": {"cell": {"a": 4.44, "b": 14.954, "c": 11.985}, "sites": [["La", "4a", 0, 0, 0], ["Zn", "4c", 0, 0.4656, 0.25], ["In", "4c", 0, 0.7557, 0.25], ["Te", "4c", 0, 0.0757, 0.25], ["Te", "8f", 0, 0.3575, 0.0742]], "relaxed_in": "r²SCAN+rVV10", "starting_structure": "a calculated one from the Open Quantum Materials Database"}, "values": {"refractive_index_at_long_wavelengths": 3.12, "electronic_permittivity": 9.75, "refractive_index_at_589_nm": 3.73, "refractive_index_at_589_nm_by_polarisation": {"along a": 4.03, "along b": 3.64, "along c": 3.51}, "birefringence_at_long_wavelengths": 0.198, "birefringence_at_589_nm": 0.521, "abbe_number": null, "onset_of_direct_absorption_at_1_per_μm_eV": 1.66, "onset_above_band_gap_eV": 0.21, "onset_of_direct_absorption_at_10_per_μm_eV": 2.42, "direct_absorption_at_589_nm_per_μm": 4.6, "efficiency_of_an_ideal_solar_cell_0.5_μm_thick_by_direct_absorption_percent": 24.8}, "ground_state": {"method": "r²SCAN+rVV10", "program": "dft", "energy_above_hull_meV_per_atom": 107, "magnetic_order": "none"}, "notes_on_the_results": {"notes": ["Every transition is moved up by 0.20 eV, which makes the least direct gap 1.53 eV, as in HSE06. The band gap in HSE06 is 1.45 eV, and without phonons nothing is absorbed between the two.", "The transition across r²SCAN+rVV10's least direct gap, at a point near k = (0, 0.62, 0), is weak: its Kane energy 2|p|²/m is 0.19 eV, as a mean over polarisations (0.00 along a, 0.56 along b and 0.00 along c). The first transition at that point whose mean Kane energy is 1 eV or more lies 1.06 eV higher.", "Some polarisation reaches 1 per μm at 1.57 eV, and at 1.85 eV all of them do, a spread of 0.28 eV. By axis, it is first reached at 1.83 eV along a, 1.57 eV along b and 1.85 eV along c.", "Up to 9 eV, the mean ε₂, smoothed by 0.1 eV, has a peak of 20 at 3.7 eV.", "Light of 589 nm lies above the direct gap, so the index there is the real part of a complex one, which we haven't tested and which can change fast with the wavelength. The mean index rises by 0.5958 from 656 to 486 nm, for an Abbe number of 4.6, which doesn't count, since the crystal absorbs at or near those wavelengths.", "Sunlight (AM1.5G) offers 30.9 mA/cm² above the band gap of 1.45 eV, of which a film 500 nm thick on a mirror, with no reflection at its front, absorbs 23.6 by direct transitions. With only the radiative loss of a perfect absorber with that gap, a film's efficiency would be 24.8%.", "Spin–orbit coupling, which is left out, narrows the least direct gap by 0.07 eV, and may move the onsets by as much."]}, "run_times": {"this_property": ["HSE06 single point with band energies (12 atoms, 48 k-points, bands at 2 k-points): 22 s on 32 vCPUs (AMD EPYC).", "r²SCAN+rVV10 single point with independent-particle optics (12 atoms, 81 k-points, 177 bands, k·p interpolation between the k-points): 1.9 min on 4 vCPUs (AMD EPYC).", "r²SCAN+rVV10 single point with independent-particle optics (12 atoms, 81 k-points, 1 k-point for the optics, 45 empty bands): 41 s on 4 vCPUs (AMD EPYC).", "Together these used 22 vCPU-minutes."]}}